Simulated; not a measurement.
{"material": "amorphous Al₀.₅Ti₀.₅O₁.₅N₀.₁₇ on monolayer WSe₂", "family": "amorphous insulators on monolayer channels", "design": {"channel": "WSe2", "host": "Al", "guest": "Ti", "share": 0.5, "nitrogen": 0.1}, "what": "one periodic stack of amorphous Al₀.₅Ti₀.₅O₁.₅N₀.₁₇ and monolayer WSe₂, with two interfaces", "formula": "Al25Ti25W12H8N9O78Se24", "method": "A stack is periodic, with one perfect trigonal prismatic sheet of 12 formula units between the two faces of a film of the insulator. The film was melted and quenched alone by the learned potential PET-MAD, with every mass set to 25 u, and four hydrogens on each face, which extra anions balance (two H₂O in an oxide). Restraints kept it within 21 Å, the anions apart, and each hydrogen on an anion near its face. That potential, with D3's dispersion, laid the sheet on the film and set the stack's height. Then r²SCAN+rVV10 relaxed its atoms for up to about eight steps at Γ, and r²SCAN at one other k-point lined up the sheet and the film's middle by the potentials at their atoms. The insulator's edges are medians over 6 cells of the glass alone, which PET-MAD quenched and r²SCAN relaxed. They are from PBE0 with 1/ε∞ of exact exchange, in one snapshot of PET-MAD's zero-point and 300 K vibrations. The sheet is cut from the 2H crystal, as r²SCAN+rVV10 relaxes that. Its edges are the free sheet's in HSE06, each moved as spin–orbit coupling moves r²SCAN's. The code is our DFT code, but for the crystal, the spin–orbit shifts and the glass's ε∞, which are VASP's.", "check_against_measurements": {"summary": "This method failed its check, against 20 barriers for holes by photoemission on MoS₂ and WS₂ of one or more layers. A change of insulator was 1.31 eV off (root mean square), where 0.5 was allowed and predicting no change gives 1.28. The values were 1.0 eV off, and the worst, one each of TiO₂ and ZnO, 2.5 eV. Three changes of channel on silica were 0.95 eV off, against 0.57. Six conduction edges by internal photoemission were from 0.4 eV too low to 1.4 eV too high. These figures are from before hydrogen was tethered to the anions in the melt. The channel's gap, which the barrier for electrons subtracts, is unchecked, as are the density, the permittivity and the bonds.", "properties": {}}, "caveats": ["The barriers rest on the dipoles of the film's faces, which the potential and the assumed amount of hydrogen set, and the standard errors leave that out. The potential feels no long-range field, and nothing keeps a film unpolarised. So a stack's barriers are for the film's middle, between faces whose own can differ by 2 eV. An insulator that is grown on a sheet may meet it quite differently, and its screening of the sheet's gap isn't included.", "A stack has a gap if r²SCAN gives it over 0.3 eV at its one k-point. The others are averaged in, and the mean is unsound if they are the majority.", "By our own rule, a cell is partly crystallised if its cations' strongest Bragg peak is over half a perfect crystal's. Glassy ones have 0.15 to 0.4 of it, and some lie between.", "The hybrid's gaps of these glasses can miss those of real films by about 2 eV either way. Silica's is 9.9 eV against a measured 8.9 (Afanas'ev and Stesmans, 2000).", "The quick quench leaves defects in some films, such as molecules of water, or silicon with under four anions."], "this_stack": {"electron_barrier_ev": 0.454, "hole_barrier_ev": 2.648, "r2scan_gap_at_one_k_point_ev": 1.665}, "mean_of_all_stacks": {"electron_barrier_ev": 0.276, "hole_barrier_ev": 2.832, "percent_with_a_gap": 100.0}, "partly_crystallised": false, "strongest_bragg_peak_of_the_cations": 0.337, "closest_pair_across_without_hydrogen": {"atoms": "Se–Al", "angstrom": 2.88}, "hydrogens_on_no_anion": 0, "oxygens_with_two_or_more_hydrogens": 0, "quench_ps": 15.0, "structure_from_learned_potential": {"lattice_angstrom": [[11.424, 0.0, 0.0], [-5.712, 9.894, 0.0], [0.0, 0.0, 24.154]], "sites_fractional": [["W", 0.1753, 0.6653, 0.0762], ["Se", 0.8427, 0.3325, 0.0067], ["Se", 0.8409, 0.331, 0.1447], ["W", 0.3406, 0.9967, 0.0756], ["Se", 0.0099, 0.6663, 0.0071], ["Se", 0.0089, 0.6654, 0.1454], ["W", 0.1752, 0.1653, 0.0767], ["Se", 0.8432, 0.8318, 0.0075], ["Se", 0.8425, 0.8332, 0.1449], ["W", 0.3419, 0.4979, 0.0765], ["Se", 0.0094, 0.1654, 0.0072], ["Se", 0.0076, 0.1656, 0.1447], ["W", 0.5081, 0.8315, 0.0757], ["Se", 0.1763, 0.499, 0.0073], ["Se", 0.1746, 0.498, 0.1451], ["W", 0.5075, 0.3305, 0.0762], ["Se", 0.1749, 0.999, 0.008], ["Se", 0.1758, 0.9987, 0.1454], ["W", 0.6761, 0.6665, 0.0762], ["Se", 0.3418, 0.3313, 0.0074], ["Se", 0.3422, 0.3316, 0.1455], ["W", 0.842, 0.9991, 0.0758], ["Se", 0.5088, 0.6644, 0.0077], ["Se", 0.5093, 0.6657, 0.145], ["W", 0.6757, 0.1647, 0.0752], ["Se", 0.3414, 0.8307, 0.0067], ["Se", 0.3419, 0.8317, 0.1449], ["W", 0.8445, 0.4992, 0.076], ["Se", 0.5077, 0.1644, 0.0069], ["Se", 0.508, 0.1619, 0.1433], ["W", 0.0097, 0.8321, 0.0766], ["Se", 0.6755, 0.4973, 0.0085], ["Se", 0.6771, 0.5002, 0.1437], ["W", 0.0084, 0.3321, 0.0758], ["Se", 0.6747, 0.9971, 0.0065], ["Se", 0.675, 0.9986, 0.1443], ["Ti", 0.462, 0.025, 0.397], ["O", 0.1279, 0.4609, 0.3022], ["O", 0.3441, 0.8821, 0.8345], ["O", 0.3288, 0.0843, 0.5253], ["O", 0.9383, 0.389, 0.4002], ["O", 0.2698, 0.4459, 0.5151], ["O", 0.3692, 0.3252, 0.5847], ["O", 0.4812, 0.2574, 0.7261], ["Al", 0.3848, 0.6601, 0.6582], ["Al", 0.4451, 0.2278, 0.5712], ["N", 0.2586, 0.3115, 0.7664], ["Al", 0.2452, 0.3601, 0.4545], ["Al", 0.7412, 0.6559, 0.5728], ["N", 0.7868, 0.8752, 0.7247], ["Ti", 0.5717, 0.3644, 0.4431], ["Al", 0.4733, 0.8984, 0.7087], ["O", 0.1614, 0.1504, 0.3641], ["Ti", 0.6776, 0.565, 0.8085], ["Ti", 0.1442, 0.7566, 0.459], ["N", 0.4766, 0.8709, 0.3794], ["O", 0.7083, 0.1543, 0.5658], ["O", 0.5522, 0.0129, 0.4789], ["O", 0.4514, 0.7207, 0.472], ["Al", 0.7589, 0.2593, 0.3874], ["O", 0.6055, 0.0779, 0.6745], ["Ti", 0.0668, 0.5308, 0.3538], ["O", 0.533, 0.4041, 0.8234], ["O", 0.8503, 0.8291, 0.5919], ["O", 0.7349, 0.3286, 0.3235], ["O", 0.2726, 0.0997, 0.7949], ["O", 0.8821, 0.7577, 0.8117], ["O", 0.0675, 0.0166, 0.4638], ["O", 0.2908, 0.8086, 0.5103], ["O", 0.641, 0.7293, 0.8101], ["O", 0.3321, 0.5614, 0.6007], ["Ti", 0.6095, 0.5962, 0.3683], ["O", 0.0775, 0.6959, 0.8329], ["O", 0.0057, 0.7434, 0.4134], ["Al", 0.964, 0.3176, 0.4636], ["Ti", 0.9931, 0.4607, 0.6722], ["Al", 0.6232, 0.7365, 0.4866], ["O", 0.8187, 0.0211, 0.6299], ["O", 0.7986, 0.4186, 0.67], ["O", 0.5803, 0.5935, 0.4397], ["Al", 0.1433, 0.1293, 0.761], ["O", 0.4371, 0.9297, 0.585], ["O", 0.0503, 0.5948, 0.4916], ["O", 0.303, 0.7372, 0.6893], ["O", 0.3591, 0.9621, 0.7133], ["O", 0.0672, 0.2547, 0.4382], ["O", 0.792, 0.6928, 0.372], ["Ti", 0.6412, 0.9653, 0.6163], ["Ti", 0.6004, 0.7399, 0.7333], ["N", 0.1132, 0.2796, 0.6097], ["Ti", 0.0272, 0.6489, 0.5636], ["N", 0.5308, 0.4035, 0.3599], ["O", 0.0008, 0.3445, 0.5328], ["O", 0.8106, 0.7671, 0.4933], ["Al", 0.7217, 0.252, 0.6332], ["N", 0.3436, 0.2699, 0.4428], ["O", 0.3438, 0.2218, 0.2967], ["Al", 0.9702, 0.6814, 0.7764], ["O", 0.4821, 0.7633, 0.8895], ["O", 0.7, 0.8947, 0.44], ["Al", 0.3998, 0.7629, 0.8291], ["N", 0.5926, 0.2221, 0.4186], ["O", 0.2904, 0.9704, 0.4248], ["O", 0.7244, 0.9226, 0.2825], ["O", 0.1133, 0.8526, 0.7531], ["O", 0.0941, 0.8291, 0.5207], ["Ti", 0.3982, 0.6943, 0.3979], ["N", 0.0791, 0.542, 0.607], ["Al", 0.4115, 0.4887, 0.5621], ["O", 0.8888, 0.9914, 0.362], ["O", 0.7784, 0.9116, 0.8769], ["Ti", 0.2145, 0.917, 0.8219], ["Ti", 0.5337, 0.2645, 0.3124], ["Ti", 0.1754, 0.7902, 0.6938], ["O", 0.7893, 0.1987, 0.4634], ["Ti", 0.8467, 0.8905, 0.8014], ["O", 0.2792, 0.5949, 0.8106], ["Al", 0.1577, 0.447, 0.5727], ["Al", 0.8376, 0.6706, 0.4411], ["Al", 0.7287, 0.0205, 0.4918], ["O", 0.1318, 0.9116, 0.3186], ["O", 0.8553, 0.5934, 0.5636], ["O", 0.046, 0.0693, 0.2597], ["O", 0.5113, 0.8362, 0.769], ["Al", 0.8952, 0.9537, 0.2894], ["O", 0.4645, 0.0855, 0.3263], ["Al", 0.0214, 0.0897, 0.4084], ["O", 0.0796, 0.0359, 0.5775], ["O", 0.8816, 0.7939, 0.2786], ["Ti", 0.2557, 0.4717, 0.7568], ["O", 0.9872, 0.603, 0.3149], ["O", 0.6647, 0.6229, 0.8925], ["Ti", 0.755, 0.556, 0.6887], ["O", 0.8863, 0.0565, 0.5211], ["O", 0.1445, 0.8116, 0.6202], ["Ti", 0.9745, 0.7605, 0.329], ["O", 0.0829, 0.0632, 0.6897], ["O", 0.5679, 0.2476, 0.6207], ["O", 0.5825, 0.3318, 0.2427], ["O", 0.6237, 0.8787, 0.5417], ["O", 0.5725, 0.2956, 0.5181], ["O", 0.001, 0.046, 0.803], ["O", 0.5772, 0.6132, 0.5432], ["O", 0.887, 0.276, 0.6418], ["Ti", 0.6732, 0.9264, 0.3648], ["Ti", 0.4568, 0.1322, 0.6791], ["Al", 0.4607, 0.8573, 0.5178], ["O", 0.1467, 0.9419, 0.8866], ["O", 0.7477, 0.4945, 0.4476], ["Al", 0.3985, 0.281, 0.7834], ["Ti", 0.9048, 0.9029, 0.6655], ["Al", 0.6224, 0.7524, 0.8818], ["O", 0.8024, 0.5301, 0.7741], ["O", 0.21, 0.6563, 0.3972], ["O", 0.035, 0.6221, 0.7173], ["O", 0.5388, 0.7027, 0.3476], ["Ti", 0.2754, 0.9259, 0.5671], ["O", 0.6599, 0.5562, 0.6321], ["Ti", 0.9364, 0.1904, 0.5869], ["Al", 0.1753, 0.0785, 0.3001], ["Al", 0.6391, 0.1883, 0.5001], ["O", 0.3196, 0.0946, 0.6264], ["Al", 0.249, 0.083, 0.4613], ["O", 0.6341, 0.5864, 0.7356], ["O", 0.4118, 0.58, 0.7141], ["N", 0.5526, 0.8164, 0.6621], ["O", 0.1081, 0.4308, 0.7146], ["Ti", 0.3348, 0.3169, 0.3657], ["O", 0.8937, 0.736, 0.6848], ["Ti", 0.1828, 0.1661, 0.6222], ["Al", 0.9488, 0.9339, 0.5273], ["O", 0.7174, 0.0964, 0.364], ["O", 0.3085, 0.4583, 0.391], ["H", 0.507, 0.327, 0.2227], ["H", 0.7999, 0.4125, 0.3063], ["H", 0.1211, 0.4634, 0.2624], ["H", 0.662, 0.8474, 0.2602], ["H", 0.1255, 0.6461, 0.8301], ["H", 0.1088, 1.0, 0.8818], ["H", 0.8292, 0.9818, 0.9032], ["H", 0.6289, 0.552, 0.9197]]}, "structure_after_r2scan": {"lattice_angstrom": [[11.424, 0.0, 0.0], [-5.712, 9.894, 0.0], [0.0, 0.0, 24.154]], "sites_fractional": [["W", 0.2601, 0.7184, 0.0729], ["Se", 0.9275, 0.386, 0.0037], ["Se", 0.9272, 0.3844, 0.1421], ["W", 0.4263, 0.0511, 0.0728], ["Se", 0.0935, 0.7188, 0.0038], ["Se", 0.0938, 0.7187, 0.1425], ["W", 0.2588, 0.217, 0.0727], ["Se", 0.9276, 0.8844, 0.0038], ["Se", 0.9266, 0.8848, 0.1424], ["W", 0.4255, 0.5524, 0.0724], ["Se", 0.093, 0.2175, 0.0033], ["Se", 0.0931, 0.2181, 0.1421], ["W", 0.5928, 0.8864, 0.0728], ["Se", 0.2593, 0.5521, 0.003], ["Se", 0.2596, 0.5515, 0.142], ["W", 0.5946, 0.3847, 0.0729], ["Se", 0.2599, 0.0511, 0.0038], ["Se", 0.2602, 0.052, 0.1425], ["W", 0.7616, 0.718, 0.0732], ["Se", 0.4267, 0.3847, 0.0039], ["Se", 0.4255, 0.3853, 0.1405], ["W", 0.927, 0.0512, 0.073], ["Se", 0.5951, 0.7203, 0.0048], ["Se", 0.5936, 0.7189, 0.1416], ["W", 0.7607, 0.2184, 0.0724], ["Se", 0.4258, 0.885, 0.0033], ["Se", 0.4264, 0.8851, 0.1423], ["W", 0.9275, 0.552, 0.0734], ["Se", 0.5931, 0.2178, 0.0034], ["Se", 0.5942, 0.2167, 0.1412], ["W", 0.0937, 0.8853, 0.0732], ["Se", 0.7621, 0.5514, 0.0042], ["Se", 0.7604, 0.5511, 0.1427], ["W", 0.094, 0.3849, 0.0726], ["Se", 0.7604, 0.0518, 0.0037], ["Se", 0.7605, 0.0522, 0.142], ["Ti", 0.4465, 0.0169, 0.3952], ["O", 0.11, 0.4501, 0.3046], ["O", 0.3202, 0.8644, 0.8363], ["O", 0.3073, 0.0716, 0.5267], ["O", 0.9179, 0.3778, 0.4013], ["O", 0.2511, 0.4344, 0.5159], ["O", 0.347, 0.3113, 0.5859], ["O", 0.459, 0.2434, 0.7265], ["Al", 0.3625, 0.6444, 0.66], ["Al", 0.4236, 0.2145, 0.5725], ["N", 0.2347, 0.294, 0.7664], ["Al", 0.2253, 0.3481, 0.4554], ["Al", 0.7199, 0.642, 0.5739], ["N", 0.7633, 0.8596, 0.7269], ["Ti", 0.5522, 0.3523, 0.444], ["Al", 0.452, 0.8842, 0.7102], ["O", 0.1433, 0.141, 0.3645], ["Ti", 0.6547, 0.5476, 0.809], ["Ti", 0.1254, 0.7414, 0.4591], ["N", 0.456, 0.8576, 0.379], ["O", 0.6879, 0.142, 0.5663], ["O", 0.533, 0.0004, 0.4797], ["O", 0.431, 0.7092, 0.4722], ["Al", 0.739, 0.2489, 0.388], ["O", 0.5835, 0.0617, 0.6752], ["Ti", 0.046, 0.52, 0.3549], ["O", 0.5092, 0.3868, 0.8232], ["O", 0.8283, 0.8151, 0.5928], ["O", 0.7138, 0.3177, 0.3245], ["O", 0.2493, 0.0829, 0.7958], ["O", 0.8591, 0.7409, 0.8118], ["O", 0.0495, 0.0058, 0.4645], ["O", 0.2707, 0.7963, 0.5109], ["O", 0.6165, 0.7103, 0.8121], ["O", 0.3111, 0.5461, 0.6025], ["Ti", 0.5913, 0.586, 0.3685], ["O", 0.0541, 0.6792, 0.833], ["O", 0.9873, 0.7322, 0.4149], ["Al", 0.9433, 0.3048, 0.4645], ["Ti", 0.9709, 0.4446, 0.6727], ["Al", 0.603, 0.7256, 0.4872], ["O", 0.7969, 0.0072, 0.6311], ["O", 0.7779, 0.4041, 0.6699], ["O", 0.5603, 0.5842, 0.4394], ["Al", 0.119, 0.1106, 0.7619], ["O", 0.4165, 0.9158, 0.5856], ["O", 0.0305, 0.5809, 0.4927], ["O", 0.282, 0.7231, 0.6905], ["O", 0.3386, 0.9482, 0.7151], ["O", 0.0477, 0.2432, 0.4391], ["O", 0.7742, 0.6827, 0.3726], ["Ti", 0.6186, 0.9484, 0.6174], ["Ti", 0.5772, 0.7232, 0.7362], ["N", 0.0923, 0.2668, 0.6113], ["Ti", 0.0067, 0.6361, 0.5643], ["N", 0.5122, 0.3922, 0.3603], ["O", 0.9812, 0.3301, 0.5339], ["O", 0.791, 0.7572, 0.4935], ["Al", 0.7002, 0.2365, 0.6336], ["N", 0.3251, 0.2588, 0.4436], ["O", 0.3256, 0.2133, 0.2968], ["Al", 0.9473, 0.6653, 0.7764], ["O", 0.4565, 0.7396, 0.8906], ["O", 0.6785, 0.8822, 0.4401], ["Al", 0.3768, 0.7456, 0.8307], ["N", 0.5749, 0.2112, 0.421], ["O", 0.2767, 0.9637, 0.4246], ["O", 0.7052, 0.9138, 0.283], ["O", 0.0914, 0.8373, 0.7538], ["O", 0.0767, 0.8167, 0.5215], ["Ti", 0.3782, 0.6805, 0.3983], ["N", 0.0578, 0.5282, 0.6078], ["Al", 0.3915, 0.4755, 0.5633], ["O", 0.87, 0.9807, 0.3628], ["O", 0.7551, 0.887, 0.8804], ["Ti", 0.1905, 0.8994, 0.8239], ["Ti", 0.5142, 0.2598, 0.3092], ["Ti", 0.1538, 0.7751, 0.6949], ["O", 0.7695, 0.1857, 0.4642], ["Ti", 0.8232, 0.8738, 0.8043], ["O", 0.2546, 0.5785, 0.8111], ["Al", 0.1373, 0.4335, 0.5735], ["Al", 0.819, 0.661, 0.4417], ["Al", 0.7077, 0.0081, 0.4918], ["O", 0.1126, 0.9038, 0.32], ["O", 0.8346, 0.5809, 0.5631], ["O", 0.0264, 0.0618, 0.2605], ["O", 0.4885, 0.8204, 0.7706], ["Al", 0.8757, 0.9451, 0.2899], ["O", 0.4504, 0.0805, 0.3258], ["Al", 0.0029, 0.0786, 0.409], ["O", 0.0567, 0.0239, 0.5789], ["O", 0.8625, 0.7848, 0.2793], ["Ti", 0.2327, 0.4553, 0.7577], ["O", 0.9669, 0.5924, 0.3163], ["O", 0.6387, 0.5969, 0.893], ["Ti", 0.7328, 0.541, 0.6892], ["O", 0.8645, 0.0428, 0.5217], ["O", 0.1235, 0.7971, 0.6206], ["Ti", 0.9557, 0.7519, 0.3294], ["O", 0.0572, 0.0455, 0.6909], ["O", 0.5457, 0.2315, 0.6218], ["O", 0.5761, 0.3478, 0.244], ["O", 0.6034, 0.8652, 0.5422], ["O", 0.5502, 0.2823, 0.5193], ["O", 0.978, 0.0282, 0.8045], ["O", 0.5569, 0.6002, 0.5434], ["O", 0.8658, 0.2605, 0.6427], ["Ti", 0.6503, 0.9137, 0.3649], ["Ti", 0.4342, 0.1171, 0.6801], ["Al", 0.4409, 0.8459, 0.5183], ["O", 0.1217, 0.9249, 0.8882], ["O", 0.7266, 0.485, 0.4484], ["Al", 0.3744, 0.2631, 0.7841], ["Ti", 0.8803, 0.8884, 0.6668], ["Al", 0.5981, 0.7296, 0.8856], ["O", 0.7805, 0.5135, 0.7744], ["O", 0.1899, 0.6443, 0.3986], ["O", 0.0125, 0.607, 0.7174], ["O", 0.5198, 0.6913, 0.3479], ["Ti", 0.2534, 0.9119, 0.5675], ["O", 0.6368, 0.5397, 0.6322], ["Ti", 0.9153, 0.1752, 0.5876], ["Al", 0.1561, 0.0706, 0.3001], ["Al", 0.6183, 0.1762, 0.5006], ["O", 0.2971, 0.0801, 0.6276], ["Al", 0.231, 0.0712, 0.4618], ["O", 0.614, 0.5724, 0.736], ["O", 0.3895, 0.5638, 0.7156], ["N", 0.5313, 0.8011, 0.6633], ["O", 0.0882, 0.4165, 0.7142], ["Ti", 0.317, 0.3066, 0.3667], ["O", 0.8706, 0.7201, 0.6856], ["Ti", 0.1612, 0.1532, 0.6239], ["Al", 0.9272, 0.9216, 0.5279], ["O", 0.692, 0.0835, 0.3656], ["O", 0.2908, 0.4479, 0.3921], ["H", 0.514, 0.3622, 0.2215], ["H", 0.7791, 0.4018, 0.3074], ["H", 0.0928, 0.4421, 0.2653], ["H", 0.6422, 0.8448, 0.2583], ["H", 0.1019, 0.629, 0.8312], ["H", 0.0799, 0.9796, 0.8826], ["H", 0.7986, 0.9611, 0.906], ["H", 0.5848, 0.5164, 0.9146]]}, "definitions": "The barrier for holes is the channel's valence edge less the insulator's, and that for electrons is the insulator's conduction edge less the channel's. By our own rule, the glass's valence edge passes over one filled level for every 20 anions, which in oxides usually puts it 0.2 to 0.7 eV under the highest, and with nitrogen can put it further. Its conduction edge passes over up to as many empty levels that are spread over fewer than ten atoms.", "run_times": ["r²SCAN and HSE06 on the channel in our DFT code, 2 runs (3 to 12 atoms): 24 to 45 s each on 16 vCPUs (AMD EPYC, Intel Xeon).", "melt, quench and vibrations of the glass with PET-MAD, 6 runs (112 atoms): 2,227 to 2,305 s each on 4 vCPUs (AMD EPYC).", "r²SCAN relaxation of the glass in our DFT code, 6 runs (112 atoms): 220 to 938 s each on 16 vCPUs (AMD EPYC).", "levels of the glass in our DFT code, once with HSE06 and twice with dielectric-dependent PBE0, 6 runs (112 atoms): 280 to 652 s each on 16 vCPUs (AMD EPYC).", "melt and quench of the film with PET-MAD, 16 runs (145 atoms): 2,297 to 2,906 s each on 4 vCPUs (AMD EPYC, Intel Xeon).", "relaxation of the sheet on the film with PET-MAD and D3, 16 runs (181 atoms): 449 to 1,106 s each on 4 vCPUs (AMD EPYC, Intel Xeon).", "r²SCAN+rVV10 relaxation of the stack in our DFT code, 16 runs (181 atoms): 94 to 203 s each on 16 vCPUs (AMD EPYC, Intel Xeon)."]}